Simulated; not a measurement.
{"formula": "CrIrF6", "space_group": "R-3", "property": "Mössbauer parameters", "of": {"nucleus": "193Ir"}, "method": {"name": "r²SCAN", "program": "dft", "known_error": "These runs use the DFT code's usual PAW data, as the ground state did."}, "notes": ["Those differ slightly, which adds to the error of any difference between the runs, and can by itself fail a check.", "The hyperfine field rests on the calculated magnetic order, leaves out its orbital and dipolar parts, which can be as large, and isn't given as a value. It has hardly been tested at this nucleus, and may be several times off.", "Spin–orbit coupling is left out, which can move the gradients at and beside Ir. In our tests it moved some heavy elements' by next to nothing, and Bi's in Bi₂Se₃ by over half.", "The gradients are those of the magnetic state, whose order, uneven filling of the orbitals or slight distortion can give a site a gradient or an asymmetry that the structure's symmetry forbids.", "The remaining notes are on the crystal's structure and ground state.", "In our tests on five chlorides and bromides, the gap in r²SCAN with a U was up to 1.5 eV too narrow. We have tested no fluoride, whose gap may be several eV too narrow.", "With spin–orbit coupling a gap in r²SCAN+U is usually too narrow, so it needn't be nearer the real one than the gap without.", "r²SCAN+U can choose the wrong magnetic order, or give one to a crystal that really has none."], "values": {"sites": {"Ir": {"isomer_shift_mm_per_s": -3.24, "quadrupole_splitting_mm_per_s": -0.23, "Vzz_1e21_V_per_m2": -1.48, "asymmetry": 0, "Vzz_axis": "along c", "contact_hyperfine_field_T": null}}}, "structure": {"cell": {"a": 4.917, "c": 13.553}, "sites": [["Cr", "3a", 0, 0, 0], ["Ir", "3b", 0, 0, 0.5], ["F", "18f", -0.0194, 0.3232, 0.4148]], "relaxed_in": "r²SCAN+U (U = 1 eV on Cr)", "starting_structure": "a calculated one from the Open Quantum Materials Database"}, "ground_state": {"method": "r²SCAN+U", "program": "dft", "energy_above_hull_meV_per_atom": 10, "magnetic_order": "ferromagnetic"}, "notes_on_the_results": {"notes": ["The parameters are for atoms at rest. Velocities are for the γ ray of 73 keV. They are calculated without the U, on the structure and in the magnetic order that r²SCAN+U gave. The splitting has the sign of eQVzz, for the ground level's tabulated quadrupole moment Q of +751 mb (Stone, IAEA, INDC(NDS)-0833, 2021).", "At Ir the calculation gives a contact hyperfine field of +8.1 T, counted as positive along the crystal's net spin moment.", "By Löwdin's projections in the DFT code, Ir's d orbitals hold 7.08 electrons, and dxy + dx²−y² − (dxz + dyz)/2 − dz² is −0.01, with z along the axis of Vzz. These counts move charge from anions to cations, so they compare only between sites with like neighbours, and to about 0.03 electron. A positive imbalance makes Vzz more positive, but uneven p orbitals, which aren't counted, often outweigh it.", "The isomer shift is against Ir metal, from the density at the nucleus by a straight line that is fitted to the measured shifts of 7 sites. So few sites make the known error itself unsure, and five of them are complex ions, which we calculated in salts of our own choice."]}, "run_times": {"this_property": ["r²SCAN single point with electric field gradients (8 atoms, 432 k-points, spin-polarised): 46 s on 4 vCPUs (Intel Xeon).", "r²SCAN single point, 2 runs (8 atoms, spin-polarised): 11 s (100 k-points) and 21 s (432 k-points) on 4 vCPUs (AMD EPYC).", "r²SCAN single point (8 atoms, 432 k-points, spin-polarised): 32 s on 4 vCPUs (AMD EPYC).", "Together these used 7.3 vCPU-minutes."]}}